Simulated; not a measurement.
{"formula": "Na2PbNpO6", "space_group": "P2_1/c", "property": "band gap", "method": {"name": "HSE06, without phonons or spin–orbit coupling", "program": "dft", "known_error": "We have no test on such magnets, and in our tests on four magnetic dioxides of actinides HSE06 missed the measured gap by 0.3 eV on average."}, "notes": ["Spin–orbit coupling, which is left out, splits a partly filled f shell, and may change this gap markedly.", "Coordinates of k are in the reciprocal axes of the conventional cell.", "The remaining notes are on the crystal's structure and ground state.", "A partly filled 5f shell has several states in r²SCAN, and a calculation can end in one that is up to 0.1 eV per atom above the lowest, with another gap and another ranking of the magnetic orders.", "The ground state's moments on neptunium are the spins alone, without the orbital moments that spin–orbit coupling brings. The real moments on neptunium, and their order, may be quite different, or they may vanish.", "r²SCAN puts the filled 5f levels of neptunium too high and the empty ones too low, so the real gap may be much wider than r²SCAN's, as it was by 1.5 to 2 eV in our tests of three dioxides.", "r²SCAN can choose the wrong magnetic order, or give one to a crystal that really has none."], "structure": {"cell": {"a": 5.667, "b": 5.808, "c": 9.89, "beta": 124.86}, "sites": [["Na", "4e", 0.2394, 0.0425, 0.7488], ["Pb", "2a", 0, 0, 0], ["Np", "2d", 0.5, 0, 0.5], ["O", "4e", 0.1546, 0.1947, 0.4498], ["O", "4e", 0.2565, 0.7094, 0.4459], ["O", "4e", 0.3566, 0.0352, 0.2564]], "relaxed_in": "r²SCAN", "starting_structure": "a calculated one from the Alexandria database"}, "values": {"band_gap_eV": 2.7, "gap_type": "indirect", "valence_top_at": "zone-boundary point k = (0.5, 0, 0)", "conduction_bottom_at": "zone-boundary point k = (0, 0.5, 0.5)", "least_direct_gap_eV": 2.75, "least_direct_gap_at": "zone-boundary point k = (0, 0.5, 0.5)", "band_gap_with_spin_orbit_eV": null}, "ground_state": {"method": "r²SCAN", "program": "dft", "energy_above_hull_meV_per_atom": 26, "band_gap_eV": 1.4, "band_gap_with_spin_orbit_eV": 1.25, "magnetic_order": "antiferromagnetic"}, "notes_on_the_results": {"notes": ["HSE06 with spin–orbit coupling isn't set up here for magnets. The change that the coupling makes in r²SCAN would leave a gap of 2.56 eV, but what it does to this partly filled shell there needn't hold in HSE06."]}, "run_times": {"this_property": ["HSE06 single point with band energies, 2 runs (20 atoms, 36 k-points, bands at 6 k-points, spin-polarised): 9.2 to 10 min each on 16 vCPUs (Intel Xeon).", "PBEsol+U single point, 2 runs (20 atoms, 12 k-points, spin-polarised): 19 to 21 s each on 4 vCPUs (Intel Xeon).", "PBEsol+U search for the lowest filling of the orbitals (20 atoms, 12 k-points, spin-polarised, light settings): 16 s on 4 vCPUs (Intel Xeon).", "Together these used 5.2 vCPU-hours."]}}